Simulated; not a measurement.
{"formula": "AuSnTe4", "space_group": "P2/m", "property": "electric field gradients and quadrupole couplings", "method": {"name": "r²SCAN+rVV10", "program": "dft", "known_error": "These runs use's own PAW data, which differ from the ground state's."}, "notes": ["The gradients are for atoms at rest. Vzz is the tensor's principal value of largest size. A coupling is the size of eQVzz/h, for the isotope's tabulated quadrupole moment Q (Stone, IAEA, INDC(NDS)-0833, 2021). A site's number counts its element's sites in the structure's order.", "Spin–orbit coupling is left out, which can move the gradients at and beside Au, Sn and Te. In our tests it moved some heavy elements' by next to nothing, and Bi's in Bi₂Se₃ by over half."], "caution": "Some of these results are doubtful; see the notes after them.", "values": {"sites": {"Au": {"Vzz_1e21_V_per_m2": 21.2, "asymmetry": 0.49, "Vzz_axis": "at 88° to its shortest bond (to Te)", "isotope": "197Au", "quadrupole_coupling_size_MHz": 281, "highest_NQR_line_MHz": 146}, "Sn": {"Vzz_1e21_V_per_m2": 2.76, "asymmetry": 0.98}, "Te1": {"Vzz_1e21_V_per_m2": 49.2, "asymmetry": 0.25}, "Te2": {"Vzz_1e21_V_per_m2": -29.1, "asymmetry": 0.35}}}, "structure": {"cell": {"a": 5.892, "b": 4.083, "c": 8.256, "beta": 104.88}, "sites": [["Au", "1a", 0, 0, 0], ["Sn", "1h", 0.5, 0.5, 0.5], ["Te", "2m", 0.2038, 0, 0.6285], ["Te", "2n", 0.2867, 0.5, 0.1298]], "relaxed_in": "r²SCAN+rVV10", "starting_structure": "a calculated one from the Alexandria database"}, "ground_state": {"method": "r²SCAN+rVV10", "program": "dft", "energy_above_hull_meV_per_atom": 78, "magnetic_order": "none"}, "notes_on_the_results": {"notes": ["By Löwdin's projections in the DFT code, Au's d orbitals hold 9.60 electrons, and dxy + dx²−y² − (dxz + dyz)/2 − dz² is −0.24, with z along the axis of Vzz. These counts move charge from anions to cations, so they compare only between sites with like neighbours, and to about 0.03 electron. A positive imbalance makes Vzz more positive, but uneven p orbitals, which aren't counted, often outweigh it.", "The gradient at Au is less sure than the known error says. Those of linear gold(I) were 11 to 38% too small, and those of square-planar gold(III) up to 1.9 mm/s off, most of all where the measured one is near zero.", "At Sn, Te1 and Te2, a coarser mesh of k-points may change the gradient by up to a quarter, or by 0.04 × 10²¹ V/m² where it is small.", "Where the asymmetry is near 1, Vzz's sign and axis say little."]}, "run_times": {"this_property": ["r²SCAN+rVV10 single point with electric field gradients (6 atoms, 2,100 k-points): 42 s on 16 vCPUs (Intel Xeon).", "r²SCAN+rVV10 single point with electric field gradients on a coarser k-mesh as a check (6 atoms, 968 k-points): 2.8 min on 4 vCPUs (Intel Xeon).", "r²SCAN+rVV10 single point (6 atoms, 480 k-points): 12 s on 16 vCPUs (AMD EPYC).", "Together these used 26 vCPU-minutes."]}}